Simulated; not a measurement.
{"formula": "KLiP2O6", "space_group": "C2/c", "property": "refractive index and optical absorption", "method": {"name": "r²SCAN by independent particles, moved to HSE06's gap, without excitons, local fields, phonons or spin–orbit coupling", "program": "dft", "known_error": "In our tests on 54 crystals with direct gaps over 1.2 eV, it missed the refractive index measured below the gap by 3% on average, while Abbe numbers were about a quarter too high, and absorption near the edge was often only half the measured."}, "notes": ["The onsets share the error of HSE06's gap. In our tests on 19 crystals other than halides to which it gave over 6 eV, HSE06 missed the measured gap, mostly an edge of absorption, by 0.65 eV on average, and was usually too narrow.", "The remaining notes are on the crystal's structure and ground state.", "The gap in r²SCAN is typically 20 to 30% too narrow, by our tests."], "values": {"refractive_index_at_long_wavelengths": 1.51, "electronic_permittivity": 2.29, "refractive_index_at_589_nm": 1.52, "refractive_index_at_589_nm_by_polarisation": {"along b": 1.51, "at 17° from a": 1.52, "at 16° from c": 1.53}, "birefringence_at_long_wavelengths": 0.013, "birefringence_at_589_nm": 0.013, "abbe_number": 84, "onset_of_direct_absorption_at_1_per_μm_eV": 8.15, "onset_above_band_gap_eV": 0.84, "onset_of_direct_absorption_at_10_per_μm_eV": 9.23, "direct_absorption_at_589_nm_per_μm": 0, "efficiency_of_an_ideal_solar_cell_0.5_μm_thick_by_direct_absorption_percent": 0.0}, "structure": {"cell": {"a": 13.705, "b": 13.814, "c": 11.844, "beta": 90.34}, "sites": [["K", "8f", 0.1272, 0.1254, 0.4707], ["K", "8f", 0.1539, 0.3764, 0.0428], ["Li", "8f", 0.0688, 0.1868, 0.9338], ["Li", "8f", 0.1929, 0.4202, 0.3725], ["P", "4e", 0, 0.4788, 0.25], ["P", "4e", 0, 0.9639, 0.25], ["P", "8f", 0.0799, 0.3692, 0.5992], ["P", "8f", 0.1499, 0.0967, 0.1639], ["P", "8f", 0.2082, 0.2595, 0.7496], ["O", "8f", 0.0021, 0.0877, 0.6403], ["O", "8f", 0.0032, 0.4497, 0.6421], ["O", "8f", 0.0208, 0.2936, 0.5415], ["O", "8f", 0.0812, 0.1501, 0.0892], ["O", "8f", 0.0914, 0.0367, 0.2587], ["O", "8f", 0.0941, 0.426, 0.2586], ["O", "8f", 0.1194, 0.3308, 0.7193], ["O", "8f", 0.1605, 0.4167, 0.5359], ["O", "8f", 0.1918, 0.2277, 0.8684], ["O", "8f", 0.1985, 0.1701, 0.2543], ["O", "8f", 0.2259, 0.0347, 0.1115], ["O", "8f", 0.2227, 0.1887, 0.6571]], "relaxed_in": "r²SCAN", "starting_structure": "a measured one from the Crystallography Open Database"}, "ground_state": {"method": "r²SCAN", "program": "dft", "energy_above_hull_meV_per_atom": 0, "magnetic_order": "none"}, "notes_on_the_results": {"notes": ["Every transition is moved up by 1.15 eV, which makes the least direct gap 7.31 eV, as in HSE06. That is also its band gap.", "The transition across r²SCAN's least direct gap, at Γ, is forbidden or nearly so: its Kane energy 2|p|²/m is under 0.01 eV. The first transition at that point whose mean Kane energy is 1 eV or more lies 1.24 eV higher.", "Direct absorption that is under 1 per μm, but can still matter in a thick piece, begins at the least direct gap of 7.31 eV.", "Some polarisation reaches 1 per μm at 7.92 eV, and at 8.43 eV all of them do, a spread of 0.50 eV. The first polarisation lies nearly perpendicular to the bc plane and the last along b, 90° apart.", "Up to 14 eV, the mean ε₂, smoothed by 0.1 eV, has a peak of 3.0 at 11.3 eV."]}, "run_times": {"this_property": ["HSE06 single point with band energies (80 atoms, 4 k-points, bands at 3 k-points): 35 s on 32 vCPUs (AMD EPYC).", "r²SCAN single point with independent-particle optics (80 atoms, 18 k-points, 486 bands, k·p interpolation between the k-points): 1.8 min on 16 vCPUs (AMD EPYC).", "r²SCAN single point with independent-particle optics (80 atoms, 18 k-points, 1 k-point for the optics, 163 empty bands): 75 s on 16 vCPUs (AMD EPYC).", "Together these used 67 vCPU-minutes."]}}